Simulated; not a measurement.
{"formula": "Fe2Pd6B", "space_group": "Fm-3m", "property": "magnetocrystalline anisotropy and orbital moments", "method": {"name": "r²SCAN with spin–orbit coupling, in the projected form, by second variation, summed by tetrahedra", "program": "dft", "known_error": "On 20 ferromagnetic metals in our tests, given their measured structures and orders, it had the measured easy direction for 16 and the anisotropy constant within a factor of two for 10, but another order can reverse its sign. r²SCAN has no unique form for spins that can tilt. On 60 random magnets with small cells, in the DFT code but with smearing, older PAW data and coarser k-meshes, the spin–orbit part in its multicollinear form, which we trust less, differed from the projected form's by a median of 21%, and had the other sign for 6. In the projected form, second variation came within 10% of self-consistent runs for 56 of the 58 of those that had both."}, "notes": ["The anisotropy is for 0 K, and includes the dipolar energy. We haven't tested the orbital moments against measurements.", "The remaining notes are on the crystal's structure and ground state.", "r²SCAN puts the magnetic metals Cr, Fe and Co too low in energy beside many of their compounds, so one that has been made can seem unstable, most of all where that element is among its competing phases.", "r²SCAN can give a metal moments that are too large, or that the real one lacks, and can choose the wrong order."], "caution": "The crystal's structure or ground state is in some doubt; see the notes after the results.", "values": {"anisotropy_constant_MJ_per_m3": 0.81, "anisotropy_energy_meV_per_magnetic_atom": 0.32, "easy_axis": "c", "direction_is_clear_of_the_k_point_error": true, "orbital_moments_μB": {"spins along c": {"Fe": 0.069, "Pd": 0.02}, "spins along a": {"Fe": 0.049, "Pd": 0.013}}}, "structure": {"cell": {"a": 7.951}, "sites": [["Fe", "8c", 0.25, 0.25, 0.25], ["Pd", "24e", 0.2564, 0, 0], ["B", "4a", 0, 0, 0]], "relaxed_in": "r²SCAN", "starting_structure": "a calculated one from the Alexandria database"}, "ground_state": {"method": "r²SCAN", "program": "dft", "energy_above_hull_meV_per_atom": 33, "magnetic_order": "antiferromagnetic"}, "notes_on_the_results": {"notes": ["In the calculated order, spins are opposed in 1/3 of the Fe–Fe pairs at 3.98 Å and in 2/3 at 5.62 Å. The real crystal's pattern can be another.", "Spin–orbit coupling is added to the collinear state by second variation. In r²SCAN the spin moments within atomic spheres are Fe ±3.59; Pd ±0.13 and 0.00 μB.", "The easy axis is c. Spins at right angles to it, along a, cost 0.317 meV per magnetic atom more, so K = 0.81 MJ/m³, to within about 0.01 from the k-points and how they are summed. The order has less symmetry than the crystal, and this is for the domain whose spins are reversed by the shortest step along [011] and kept by that along [110].", "In meV per magnetic atom, the energy along a less that along c is made of +0.40 from spin–orbit coupling in second variation with smearing, +0.00 from removing the smearing and −0.09 from the dipolar fields between the atoms (without a sample's shape). Half the change in each element's spin–orbit energy is Fe +0.52, Pd −0.12, B +0.00. That splits what two elements cause together equally between them, and would add up to the first part if second order were exact.", "Orbital moments are means over a site's atoms, projected on orthogonalised (Löwdin) atomic orbitals, in second variation, and positive where parallel to the atom's spin.", "The dipolar part is summed over the spin density of the run without spin–orbit coupling. It leaves out each atom's field on itself, taking an atom to be all the points that lie nearest to it.", "In its projected form, r²SCAN sees the spin density only along the direction that is being tested, so a tilt of the spins away from that direction has no exchange field.", "The finest k-mesh has 1,960 points. The directions' energies are summed on it by tetrahedra, which have no smearing but converge more slowly with the k-mesh. The density, the spin and orbital moments and the elements' shares have a Gaussian smearing of 0.1 eV. The PAW data and the cutoff, of 561 eV, are the defaults of the DFT code.", "The remaining notes are on the crystal's structure and ground state.", "In its magnetic order, a distortion strains the crystal by up to 0.9% and shifts atoms by up to 0.01 Å, which is averaged out in the structure that is given."]}, "run_times": {"this_property": ["r²SCAN single point (18 atoms, 245 k-points, spin-polarised): 34 s on 8 vCPUs (Intel Xeon).", "NumPy and SciPy, dipolar sum over the spin density: 9 s on 8 vCPUs (Intel Xeon).", "r²SCAN single point with force-theorem magnetic anisotropy, continued from the converged state (18 atoms, 245 k-points, 1,960-point k-mesh for the non-self-consistent bands, spin-polarised): 6.7 min on 8 vCPUs (Intel Xeon).", "Together these used 59 vCPU-minutes."]}}